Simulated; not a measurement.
{"formula": "Sr3AlSb3", "space_group": "Cmce", "property": "point defect", "of": {"defect": "Sb on Al's site"}, "method": {"name": "r²SCAN+rVV10 supercell at one k-point, searched from several starting structures in PBEsol, corrected for its size, and set against HSE06's band edges", "program": "VASP 6.6.1, with our DFT code for the band edges and the permittivity, and pydefect 0.10.1 for the correction", "known_error": "This sort of defect wasn't checked systematically, but donors' levels deeper than 0.1 eV were 0.4 eV from measured ones on average, and anion vacancies' 0.6 eV; formation energies were 0.5 eV off for Schottky and Frenkel pairs, nearly all in halides, and a like calculation of neutral oxygen vacancies was 0.8 eV off."}, "notes": ["Charges from +2 to −2 were calculated, in a supercell of 56 atoms whose images lie 10.8 Å apart. There, at one k-point, VASP relaxed 16 defect structures with PBEsol, and then, with r²SCAN+rVV10, the best at each charge that the defect held. A relaxation stops, often at its first step in the second functional, once it is predicted to gain under 4 meV more in the first or 8 meV in the second, and that gain is counted. One that runs out of steps may have up to 50 meV left. The size correction (after Kumagai and Oba) uses a static permittivity of 15.0 to 16.7 by axis.", "The remaining notes are on the crystal's structure and ground state.", "Without spin–orbit coupling, a narrow gap in r²SCAN+rVV10 of a compound of Sb, Te, Hg or Tl can be too wide as well as too narrow.", "With spin–orbit coupling a gap in r²SCAN+rVV10 is usually too narrow, so it needn't be nearer the real one than the gap without."], "caution": "The crystal's structure or ground state is in some doubt; see the notes after the results.", "structure": {"cell": {"a": 20.421, "b": 6.906, "c": 13.524}, "sites": [["Sr", "8f", 0, 0.1888, 0.1466], ["Sr", "16g", 0.1758, 0.1968, 0.8703], ["Al", "8d", 0.4138, 0, 0], ["Sb", "8f", 0, 0.2125, 0.3929], ["Sb", "16g", 0.1605, 0.2115, 0.6223]], "relaxed_in": "r²SCAN+rVV10", "starting_structure": "a calculated one from the Materials Project"}, "values": {"host_band_gap_eV": 1.02, "stable_charges": [2, 1, 0, -1, -2], "transition_levels": [{"charges": "+2/+1", "above_valence_band_eV": 0.07, "below_conduction_band_eV": 0.96}, {"charges": "+1/0", "above_valence_band_eV": 0.36, "below_conduction_band_eV": 0.67}, {"charges": "0/-1", "above_valence_band_eV": 0.89, "below_conduction_band_eV": 0.13}, {"charges": "-1/-2", "above_valence_band_eV": 1.02, "below_conduction_band_eV": 0.01}], "formation_energy_with_fermi_level_at_valence_band_top_eV": {"+2": 1.07, "+1": 1.14, "0": 1.49, "-1": 2.38, "-2": 3.4}, "formation_energy_with_fermi_level_in_mid_gap_eV": 1.49, "growth_for_these_energies": {"favours_the_defect": "most", "chemical_potentials_from_elements_at_0_K_eV": {"Sb": -0.2, "Al": -0.57}, "in_equilibrium_with": ["solid SrSb (structure by analogy)", "solid Sr₂Sb₃ from the Materials Project"]}, "opposite_growth": {"chemical_potentials_from_elements_at_0_K_eV": {"Sb": -1.0, "Al": 0.0}, "in_equilibrium_with": ["elemental Al", "solid Sr₁₁AlSb₉ (structure by analogy)"], "adds_to_formation_energy_eV": 1.36}, "unpaired_electrons": {"+2": 0, "+1": 1, "0": 0, "-1": 1, "-2": 0}, "capture_of_a_carrier": {"charge_before": 1, "captures": "electron", "zero_phonon_line_eV": 0.67, "relaxation_energy_eV": 0.2, "mean_phonon_energy_meV": 16, "huang_rhys_factor": 11.9, "classical_barrier_to_nonradiative_capture_eV": 0.28, "emission_peak_if_radiative_eV": 0.47, "emission_width_at_300_K_eV": 0.24}}, "ground_state": {"method": "r²SCAN+rVV10", "program": "our DFT code", "energy_above_hull_meV_per_atom": 0, "magnetic_order": "none"}, "notes_on_the_results": {"notes": ["Aligned by the mean electrostatic potential, HSE06's valence-band top lies 0.18 eV below r²SCAN+rVV10's, and its conduction-band bottom 0.07 eV above r²SCAN+rVV10's, whose gap is 0.77 eV with the supercell's settings. These values leave out spin–orbit coupling, which narrows the ground state's gap by 0.18 eV. Unless it is said below, a deep level stays put while those edges move, so its depth changes by that edge's shift.", "At a charge of +2, it has 4 Sb at 2.78 to 2.85 Å and 2 Sr at 3.37 Å, where Al had 4 Sb at 2.68 to 2.71 Å and 2 Sr at 3.29 Å. At a charge of +1, with one unpaired electron and 71% of the atoms' spin on five Sb, it has 4 Sb at 2.82 to 2.91 Å and 2 Sr at 3.35 Å, where Al had 4 Sb at 2.68 to 2.71 Å and 2 Sr at 3.29 Å. At a charge of 0, it has 4 Sb at 2.86 to 2.97 Å and 4 Sr at 3.33 to 3.45 Å, where Al had 4 Sb at 2.68 to 2.71 Å and 4 Sr at 3.29 to 3.41 Å. At a charge of −1, with one unpaired electron and 37% of the atoms' spin on one Sb, it has 4 Sb at 2.84 to 3.37 Å and 3 Sr at 3.12 to 3.39 Å, where Al had 4 Sb at 2.68 to 2.71 Å and 3 Sr at 3.29 to 3.41 Å, and lies 0.4 Å off the site. At a charge of −2, it has 3 Sb at 2.87 to 2.97 Å and 3 Sr at 2.99 to 3.42 Å, where Al had 4 Sb at 2.68 to 2.71 Å and 2 Sr at 3.29 to 3.41 Å, and lies 0.8 Å off the site.", "At a charge of +1 the defect can capture an electron from the conduction-band bottom, which frees 0.67 eV. The atoms then move, by 3.1 amu^½ Å in mass-weighted distance, and give 0.20 eV to phonons, so the emission peaks at 0.47 eV. Of that relaxation, 0.07 eV is the correction for the cell's size, mostly for the ions' polarisation beyond it. The motion and its forces are only those within the cell. By the forces that set off that motion, the phonons' mean energy is 16 meV, and so the Huang–Rhys factor is 12. That makes the band 0.13 eV wide at half its height in the cold, and 0.24 eV at 300 K. The two states' parabolas cross 0.28 eV up, which is the classical barrier to capture without light. Any error in HSE06's gap passes into these energies. Stiff modes rule the phonons' mean energy, so the Huang–Rhys factor is a lower bound. In our tests in GaN, this method's emission peaks were 0.15 to 0.9 eV too low.", "So near the valence-band top, and at so high a charge, (+2/+1) may not lie in the gap at all, given the error of the correction for the cell's size. So near the conduction-band bottom, and at so high a charge, (−1/−2) may not lie in the gap at all, given the error of the correction for the cell's size.", "The level (+2/+1) lies inside r²SCAN's own valence band, and would leave the gap if it moved with that edge to HSE06's. The level (−1/−2) lies inside r²SCAN's own conduction band, and would leave the gap if it moved with that edge to HSE06's. The level (+2/+1) lies so near the valence-band top that the charge +2 may not be stable. The level (−1/−2) lies so near the conduction-band bottom that the charge −2 may not be stable. The charge −1 is stable by only 0.06 eV, which is within this method's error, so it may not be stable at all. Only the nearest neighbours are listed, so longer bonds may be left out.", "The remaining notes are on the crystal's structure and ground state.", "The ground state's band edges weren't searched for again with spin–orbit coupling, so its gap with that may be too wide."]}, "run_times": {"this_property": ["Our DFT code, r²SCAN single point (28 atoms, 12 k-points): 20 s on 4 vCPUs (Intel Xeon).", "Our DFT code, r²SCAN single point (28 atoms, 48 k-points): 72 s on 16 vCPUs (Intel Xeon).", "Our DFT code, r²SCAN single point with band energies, 3 runs (28 atoms): from 20 s (45 k-points, bands at 4 k-points) to 64 s (45 k-points, bands at 49 k-points) on 16 vCPUs (Intel Xeon), summing to 1.9 min.", "Our DFT code, HSE06 single point (28 atoms, 6 k-points): 78 s on 32 vCPUs (Intel Xeon).", "Our DFT code, r²SCAN DFPT Γ-point phonons, permittivity and Born charges with their ground state (28 atoms, 45 k-points, 128-point k-mesh for the field's response in a reduced basis): 33 min on 32 vCPUs (Intel Xeon).", "pydefect, finite-size charge corrections, 16 runs: 2 to 3 s each on 4 vCPUs (AMD EPYC), summing to 40 s.", "Its runs, timed or not, include those on the perfect crystal, and any on an element, but not those behind its hull of competing phases."]}}